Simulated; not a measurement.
{"formula": "Li4Fe3Nb2V3O16", "space_group": "P1", "property": "magnetic ground state among collinear orders", "method": {"name": "r²SCAN+U (U = 2.5 eV on Fe and 1 eV on V)", "program": "dft", "known_error": "On oxides and halides with a U in our tests, it told rightly whether a magnet has a net moment or is an antiferromagnet in 158 of 184, missed measured ordered moments by 0.3 μB on average, and gave an order to 10 of 11 that really have none. Its competing phases and elements may have used any of our builds. Put on one zero, their energies agreed within 0.13 meV per atom in nine of ten, but about one magnetic run in fifty ended in another state."}, "notes": ["The moments are spins alone, and a site's is that within a sphere whose radius is about 0.4 of its atom's shortest bond.", "A label such as Fe1 counts that element's sites, in the structure's order.", "In our tests on oxides, the gap in r²SCAN with a U missed measured ones by 0.5 eV on average, and was about as often too wide as too narrow."], "caution": "Some of these results are doubtful; see the notes after them.", "structure": {"cell": {"a": 5.909, "b": 5.918, "c": 9.646, "alpha": 89.53, "beta": 89.67, "gamma": 59.98}, "sites": [["Li", "1a", 0, 0, 0], ["Li", "1a", -0.0014, 0.0006, 0.4994], ["Li", "1a", 0.3291, 0.3349, 0.5886], ["Li", "1a", 0.6631, 0.6669, 0.088], ["Fe", "1a", 0.6547, 0.165, 0.2711], ["Fe", "1a", 0.8174, 0.348, 0.7727], ["Fe", "1a", 0.8297, 0.8296, 0.7736], ["Nb", "1a", 0.3294, 0.3311, 0.9953], ["Nb", "1a", 0.6666, 0.6621, 0.4951], ["V", "1a", 0.1744, 0.6575, 0.2743], ["V", "1a", 0.1707, 0.1775, 0.2742], ["V", "1a", 0.3434, 0.8319, 0.7726], ["O", "1a", 0.0041, 0.0011, 0.1869], ["O", "1a", 0.0026, 1.0006, 0.6863], ["O", "1a", 0.0365, 0.4776, 0.1469], ["O", "1a", 0.1696, 0.6665, 0.8981], ["O", "1a", 0.1649, 0.1714, 0.8985], ["O", "1a", 0.3294, 0.335, 0.3844], ["O", "1a", 0.3355, 0.8395, 0.3969], ["O", "1a", 0.4822, 0.0369, 0.1429], ["O", "1a", 0.4734, 0.4866, 0.1479], ["O", "1a", 0.514, 0.5214, 0.6425], ["O", "1a", 0.5122, 0.964, 0.6482], ["O", "1a", 0.6597, 0.671, 0.8842], ["O", "1a", 0.6632, 0.1692, 0.8996], ["O", "1a", 0.8308, 0.338, 0.3992], ["O", "1a", 0.8356, 0.8305, 0.399], ["O", "1a", 0.9592, 0.5225, 0.6462]], "relaxed_in": "r²SCAN+U (U = 2.5 eV on Fe and 1 eV on V)", "starting_structure": "a calculated one from the Materials Project"}, "values": {"magnetic_order": "ferrimagnetic", "kind_of_order_is_decided_in_this_method": false, "net_moment_μB_per_formula_unit": 7.0, "magnetisation_T": 0.28, "site_moments_μB": {"Fe1": -3.88, "Fe2": 3.91, "Fe3": 3.92, "V1": 1.46, "V2": 1.45, "V3": -1.4, "O1": -0.1, "O2": 0.2, "O4": 0.07, "O5": 0.05, "O6": -0.13, "O8": -0.11, "O9": -0.12, "O10": 0.11, "O11": 0.12, "O12": 0.23, "O13": 0.12, "O14": -0.04, "O15": -0.06, "O16": 0.24}, "list_of_orders": [{"order": "the ground state's order (spins opposed in all of the Fe1–V2 pairs at 2.80 Å, all of the Fe3–V3 pairs at 2.87 Å, none of the V1–V2 pairs at 2.88 Å, all of the Fe1–V1 pairs at 3.03 Å and all of the V2–V3 pairs at 5.11 Å)", "energy_meV_per_magnetic_atom": -123}, {"order": "Fe opposed to V (spins opposed in all of the Fe1–V2 pairs at 2.80 Å, all of the Fe3–V3 pairs at 2.87 Å, none of the V1–V2 pairs at 2.88 Å, all of the Fe1–V1 pairs at 3.03 Å and none of the V2–V3 pairs at 5.11 Å)", "energy_meV_per_magnetic_atom": -123}, {"order": "spins opposed in all of the Fe1–V2 pairs at 2.80 Å, all of the Fe3–V3 pairs at 2.87 Å, none of the V1–V2 pairs at 2.88 Å, none of the Fe1–V1 pairs at 3.03 Å and none of the V2–V3 pairs at 5.11 Å", "energy_meV_per_magnetic_atom": -117}, {"order": "parallel spins (0.3 to 1.5 μB on V)", "energy_meV_per_magnetic_atom": 0}]}, "ground_state": {"method": "r²SCAN+U", "program": "dft", "energy_above_hull_meV_per_atom": 30}, "notes_on_the_results": {"notes": ["By their coarse meshes of k-points, the list's energies can be several meV off.", "The magnetic order is undecided, since the lowest states are too close to rank with confidence. One of them has a net moment of 9.0 μB per formula unit, and the values are for another. Spins are opposed in all of the Fe1–V2 pairs at 2.82 Å and in all of the Fe2–V3 pairs at 2.83 Å.", "This is the lowest state found from 96 collinear starts. The list's distances and energies, per Fe or V atom, are from rougher runs with fewer k-points, on one structure close to the final one. With the two compared states relaxed and with the full k-points, this state lies 41 meV per Fe or V atom below parallel spins. The list leaves out further states, from −116 up.", "The electrons with a U may settle in several states, and this is the lowest that a search found in this cell."]}}